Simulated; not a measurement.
{"formula": "AgAlS2", "space_group": "I-42d", "property": "relaxed structure and ground state", "method": {"name": "vdW-DF2", "program": "VASP 6.6.1", "in_general": "The crystal is relaxed with density functional theory in VASP, a plane-wave PAW code, using vdW-DF2, a nonlocal van der Waals functional, with spin. DFT starts from a learned potential's guess (PET-MAD or PET-OMat) where that lies near the starting structure, and from the starting structure too where the guess goes far. A few collinear magnetic orders are tried wherever a moment survives, and the relaxation keeps the starting symmetry unless such an order lowers it. All this is at 0 K, for perfectly ordered crystals, without zero-point energy, spin–orbit coupling or a Hubbard U. VASP gives the energies, forces and stresses, and our own optimiser moves the atoms and the cell, with the stress corrected for the finite cutoff."}, "values": {"volume_Å3_per_atom": 23.16, "density_g_per_cm3": 3.57, "formation_energy_eV_per_atom": -0.967, "band_gap_eV": 1.64, "least_direct_gap_eV": 1.72, "magnetic_order": "none"}, "structure": {"cell": {"a": 5.931, "c": 10.537}, "sites": [["Ag", "4a", 0, 0, 0], ["Al", "4b", 0, 0, 0.5], ["S", "8d", 0.304, 0.25, 0.125]], "relaxed_in": "vdW-DF2", "starting_structure": "a measured one from the Crystallography Open Database", "before_relaxation": {"space_group": "I-42d", "cell": {"a": 5.695, "c": 10.26}, "sites": [["Ag", "4a", 0, 0, 0], ["Al", "4b", 0, 0, 0.5], ["S", "8d", 0.3, 0.25, 0.125]]}}, "measured": ["Measured at an unlisted temperature: a = 5.695 Å and c = 10.260 Å (Hahn et al., Zeitschrift für anorganische und allgemeine Chemie, 1953; COD 1509153). The relaxed volume is 11.4% larger. In the measured cell, the relaxed fractional coordinates put every atom within 0.03 Å of its measured place."], "notes_on_the_results": {"notes": ["Relaxed AgAlS₂: space group I-42d, 8 atoms in the primitive cell, 23.16 Å³ per atom, 3.57 g/cm³", "Neighbours: Ag has 4 S at 2.68 Å [AgS₄ tetrahedron, angles 104 to 121°]. Al has 4 S at 2.30 Å [AlS₄ tetrahedron]. S has 2 Al at 2.30 Å (119° apart) and 2 Ag at 2.68 Å. The shortest Ag–Ag distance is 3.97 Å, Ag–Al 3.97 Å and Al–Al 3.97 Å.", "Formation energy: −0.967 eV per atom, from fcc Ag (space group Fm-3m), fcc Al (space group Fm-3m) and orthorhombic S₈ (space group Fddd).", "Magnetism: no moments survive from a start with parallel spins.", "Band gap (vdW-DF2): 1.64 eV, indirect, from a point near k = (0.58, 0, 0) to Γ. The least direct gap is 1.72 eV, at Γ. Here k is in the reciprocal axes of the conventional cell."]}, "run_times": {"this_calculation": ["VASP, vdW-DF2 single point, 2 runs (8 atoms): 29 s (3×3×3 k-mesh, spin-polarised, light settings) and 46 s (5×5×5 k-mesh) on 16 vCPUs.", "The learned potential PET-OMat, finite-difference Hessian to precondition DFT's relaxation (8 atoms): 12 s on 4 vCPUs (AMD EPYC).", "VASP, vdW-DF2 relaxation (8 atoms, 3×3×3 k-mesh, 4 steps): 84 s on 16 vCPUs (Intel Xeon).", "VASP, vdW-DF2 single point with band energies (8 atoms, 75 k-points, bands at 60 k-points): 57 s on 16 vCPUs (AMD EPYC).", "Together these used 58 vCPU-minutes."]}}